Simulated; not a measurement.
{"material": "In(101) on TiSi-ended Ti₅Si₃(0001) (Mn₅Si₃ structure)", "family": "metal films on silicides and a germanide", "design": {"metal": "In(101)", "substrate": "Ti5Si3(0001):TiSi"}, "interface": "In(101) on TiSi-ended Ti₅Si₃(0001) (Mn₅Si₃ structure)", "metal_structure": "body-centred tetragonal", "model": "A clean film on a clean face, at 0 K. It is strained to a common cell with at least six of its atoms to a layer, and never to a smaller one or a multiple of that, even where the two lattices match, so it usually meets the face at many different sites. The work of adhesion is the work to part them, or twice the metal's surface energy if that is less. The contact angle follows from it by the Young–Dupré equation.", "method": "r²SCAN+rVV10 with PAW at 450 eV, in the DFT code. The learned potential PET-MAD searched for the face's reconstruction and the film's placing, and DFT relaxed the lowest that it found, with the ceramic's lower half held and the film's outer layers rigid. There is no dipole correction. Each material's crystal and surface energy, and an insulator's band edges, were calculated once beforehand, and aren't among this design's timed runs.", "check_against_measurements": {"summary": "No measurement of wetting was found for these crystals, so the values are unchecked. On insulating oxides and halides, the same method's changes were 0.73 J/m² off, against 0.84 for predicting none.", "properties": {}}, "known_limit": "The work to part is the strained film's, while the metal's surface energy is the unstrained one. The contact angle, the cap on the work of adhesion and any interface energy therefore mix the two, and may be biased where the strain changes the film's area by over 5%, as it does in this cell. The size of that bias wasn't calculated.", "warnings": ["This face's ending names its highest atoms, or an ionic crystal's highest cation, which needn't make up its whole outer plane."], "work_of_adhesion_J_per_m2": 1.03, "work_to_part_J_per_m2": 1.73, "work_to_part_before_sides_relax_J_per_m2": 1.88, "work_to_part_by_PET_MAD_J_per_m2": 1.41, "given_back_as_sides_relax_J_per_m2": {"film": 0.08, "ceramic": 0.07}, "contact_angle_degrees": 0, "metal_surface_energy_J_per_m2": 0.52, "ceramic_surface_energy_mean_of_both_faces_J_per_m2": 2.35, "first_layer_above_highest_ceramic_atom_angstrom": 2.31, "first_layer_to_nearest_ceramic_atom": {"In–Ti": {"least_angstrom": 2.82, "mean_angstrom": 3.05, "film_atoms": 16, "film_atoms_near_the_least": 14, "near_means_within_angstrom": 0.35}, "In–Si": {"least_angstrom": 2.71, "mean_angstrom": 2.98, "film_atoms": 16, "film_atoms_near_the_least": 11, "near_means_within_angstrom": 0.35}}, "in_the_top_angstrom_of_a_cell_of_the_bare_face": "3 Si and 3 Ti", "area_angstrom2": 143.5, "film_principal_strains": [-0.0032, -0.0528], "angle_as_laid_between_film_shortest_in_plane_bond_and_face_shortest_repeat_degrees": 30.0, "k_mesh": [3, 3, 1], "crystals": ["Ti₅Si₃ is indexed in P63/mcm, with a = 7.432 Å, c = 5.100 Å, as DFT relaxed it. It started from the Crystallography Open Database's entry 1541130, which PET-MAD relaxed first."], "structure_relaxed_by_PET_MAD": {"cell_angstrom": [[0.0, 12.872, 0.0], [-11.148, 6.436, 0.0], [0.0, 0.0, 30.865]], "elements": ["Ti", "Ti", "Ti", "Ti", "Ti", "Ti", "Ti", "Ti", "Ti", "Si", "Si", "Si", "Si", "Si", "Si", "Si", "Si", "Si", "Ti", "Ti", "Ti", "Ti", "Ti", "Ti", "Ti", "Ti", "Ti", "Ti", "Ti", "Ti", "Ti", "Ti", "Ti", "Si", "Si", "Si", "Si", "Si", "Si", "Si", "Si", "Si", "Ti", "Ti", "Ti", "Ti", "Ti", "Ti", "Ti", "Ti", "Ti", "Ti", "Ti", "Ti", "Ti", "Ti", "Ti", "Si", "Si", "Si", "Si", "Si", "Si", "Si", "Si", "Si", "Ti", "Ti", "Ti", "Ti", "Ti", "Ti", "Ti", "Ti", "Ti", "Ti", "Ti", "Ti", "Ti", "Ti", "Ti", "Si", "Si", "Si", "Si", "Si", "Si", "Si", "Si", "Si", "Ti", "Ti", "Ti", "Ti", "Ti", "Ti", "In", "In", "In", "In", "In", "In", "In", "In", "In", "In", "In", "In", "In", "In", "In", "In", "In", "In", "In", "In", "In", "In", "In", "In", "In", "In", "In", "In", "In", "In", "In", "In", "In", "In", "In", "In", "In", "In", "In", "In", "In", "In", "In", "In", "In", "In", "In", "In", "In", "In", "In", "In", "In", "In", "In", "In", "In", "In", "In", "In", "In", "In", "In", "In"], "positions_angstrom": [[-1.982, 6.425, 14.397], [-9.459, 6.426, 14.285], [-5.557, 12.866, 14.23], [-0.91, 1.584, 14.305], [-8.293, 14.393, 14.348], [-4.686, 8.002, 14.386], [-8.3, 11.344, 14.37], [-4.693, 4.853, 14.387], [-0.895, 11.255, 14.408], [-10.361, 12.876, 14.49], [-6.729, 6.433, 14.293], [-2.87, 12.862, 14.254], [-2.3, 3.887, 14.372], [-9.683, 16.718, 14.309], [-5.954, 10.341, 14.291], [-9.704, 9.0, 14.38], [-5.948, 15.396, 14.24], [-2.291, 8.969, 14.399], [-11.17, 10.756, 13.346], [-7.459, 4.281, 13.283], [-3.699, 10.721, 13.26], [-3.686, 2.129, 13.239], [-11.181, 14.973, 13.332], [-7.472, 8.595, 13.314], [-9.313, 12.875, 11.903], [-5.554, 6.432, 11.871], [-1.785, 12.874, 11.84], [-2.82, 4.838, 11.874], [-10.224, 17.716, 11.854], [-6.516, 11.302, 11.847], [-10.212, 8.05, 11.86], [-6.518, 14.438, 11.828], [-2.817, 8.034, 11.877], [-0.816, 6.432, 11.926], [-8.214, 6.44, 11.897], [-4.464, 12.866, 11.843], [-1.455, 2.561, 11.884], [-8.917, 15.402, 11.92], [-5.205, 8.982, 11.921], [-8.91, 10.35, 11.929], [-5.201, 3.882, 11.912], [-1.457, 10.316, 11.917], [-3.711, 2.157, 10.589], [-0.008, 8.57, 10.613], [-7.441, 8.592, 10.607], [0.0, 4.305, 10.612], [-7.441, 4.284, 10.599], [-3.709, 10.708, 10.595], [-1.859, 6.436, 9.332], [-9.29, 6.436, 9.332], [-5.575, 12.872, 9.332], [-0.929, 1.608, 9.332], [-8.36, 14.48, 9.332], [-4.644, 8.044, 9.332], [-8.36, 11.264, 9.332], [-4.644, 4.828, 9.332], [-0.929, 11.264, 9.332], [-10.346, 12.872, 9.332], [-6.63, 6.436, 9.332], [-2.915, 12.872, 9.332], [-2.259, 3.912, 9.332], [-9.69, 16.784, 9.332], [-5.974, 10.348, 9.332], [-9.69, 8.96, 9.332], [-5.974, 15.396, 9.332], [-2.259, 8.96, 9.332], [-0.0, 4.291, 8.001], [-7.432, 4.291, 8.001], [-3.716, 10.727, 8.001], [-3.715, 2.145, 8.001], [-11.147, 15.017, 8.001], [-7.431, 8.581, 8.001], [-9.306, 12.872, 6.938], [-5.59, 6.436, 6.938], [-1.874, 12.872, 6.938], [-2.779, 4.813, 6.937], [-10.21, 17.685, 6.937], [-6.494, 11.249, 6.937], [-10.21, 8.06, 6.937], [-6.494, 14.496, 6.937], [-2.778, 8.06, 6.937], [-0.793, 6.436, 6.653], [-8.224, 6.436, 6.653], [-4.509, 12.872, 6.653], [-1.461, 2.531, 6.653], [-8.893, 15.404, 6.653], [-5.177, 8.968, 6.653], [-8.893, 10.341, 6.656], [-5.178, 3.904, 6.656], [-1.462, 10.341, 6.656], [-3.717, 2.146, 5.5], [-0.001, 8.582, 5.5], [-7.433, 8.582, 5.5], [-11.147, 10.727, 5.5], [-7.431, 4.291, 5.5], [-3.715, 10.727, 5.5], [-9.179, 23.848, 17.164], [-6.345, 22.276, 16.889], [-3.259, 20.821, 16.941], [-0.64, 19.181, 17.083], [-8.872, 20.696, 16.809], [-5.859, 19.206, 16.879], [-3.257, 17.618, 16.973], [-0.623, 16.005, 16.779], [-9.485, 17.782, 16.85], [-6.806, 16.305, 16.679], [-3.95, 14.665, 16.21], [-1.027, 12.983, 16.799], [-9.459, 27.469, 17.023], [-6.872, 25.748, 16.71], [-3.88, 24.015, 16.256], [-0.953, 22.661, 17.02], [-6.339, 22.589, 19.922], [-3.666, 20.878, 19.901], [-0.826, 19.298, 20.011], [-9.108, 24.211, 20.048], [-6.521, 19.353, 19.804], [-3.7, 17.685, 19.926], [-0.91, 16.085, 19.913], [-9.276, 21.008, 19.807], [-6.382, 16.077, 19.736], [-3.587, 14.509, 19.214], [-0.903, 12.873, 19.815], [-9.231, 17.73, 19.855], [-6.267, 25.78, 19.678], [-3.597, 24.106, 19.321], [-0.878, 22.53, 20.001], [-9.121, 27.386, 19.979], [-7.63, 24.668, 22.666], [-4.843, 23.059, 22.666], [-2.056, 21.45, 22.666], [-10.417, 26.277, 22.666], [-7.63, 21.45, 22.666], [-4.843, 19.841, 22.666], [-2.056, 18.232, 22.666], [-10.417, 23.059, 22.666], [-7.63, 18.232, 22.666], [-4.843, 16.622, 22.666], [-2.056, 15.014, 22.666], [-10.417, 19.841, 22.666], [-7.63, 27.886, 22.666], [-4.843, 26.277, 22.666], [-2.056, 24.668, 22.666], [-10.417, 29.495, 22.666], [-8.469, 22.902, 25.365], [-5.682, 21.293, 25.365], [-2.895, 19.684, 25.365], [-0.108, 18.075, 25.365], [-8.469, 19.684, 25.365], [-5.682, 18.075, 25.365], [-2.895, 16.466, 25.365], [-0.108, 14.857, 25.365], [-8.469, 16.466, 25.365], [-5.682, 14.857, 25.365], [-2.895, 13.248, 25.365], [-0.108, 11.639, 25.365], [-8.469, 26.12, 25.365], [-5.682, 24.511, 25.365], [-2.895, 22.902, 25.365], [-0.108, 21.293, 25.365]]}, "structure_relaxed_by_DFT": {"cell_angstrom": [[0.0, 12.872, 0.0], [-11.148, 6.436, 0.0], [0.0, 0.0, 30.865]], "elements": ["Ti", "Ti", "Ti", "Ti", "Ti", "Ti", "Ti", "Ti", "Ti", "Si", "Si", "Si", "Si", "Si", "Si", "Si", "Si", "Si", "Ti", "Ti", "Ti", "Ti", "Ti", "Ti", "Ti", "Ti", "Ti", "Ti", "Ti", "Ti", "Ti", "Ti", "Ti", "Si", "Si", "Si", "Si", "Si", "Si", "Si", "Si", "Si", "Ti", "Ti", "Ti", "Ti", "Ti", "Ti", "Ti", "Ti", "Ti", "Ti", "Ti", "Ti", "Ti", "Ti", "Ti", "Si", "Si", "Si", "Si", "Si", "Si", "Si", "Si", "Si", "Ti", "Ti", "Ti", "Ti", "Ti", "Ti", "Ti", "Ti", "Ti", "Ti", "Ti", "Ti", "Ti", "Ti", "Ti", "Si", "Si", "Si", "Si", "Si", "Si", "Si", "Si", "Si", "Ti", "Ti", "Ti", "Ti", "Ti", "Ti", "In", "In", "In", "In", "In", "In", "In", "In", "In", "In", "In", "In", "In", "In", "In", "In", "In", "In", "In", "In", "In", "In", "In", "In", "In", "In", "In", "In", "In", "In", "In", "In", "In", "In", "In", "In", "In", "In", "In", "In", "In", "In", "In", "In", "In", "In", "In", "In", "In", "In", "In", "In", "In", "In", "In", "In", "In", "In", "In", "In", "In", "In", "In", "In"], "positions_angstrom": [[-1.956, 6.433, 14.341], [-9.466, 6.435, 14.271], [-5.5, 12.872, 14.232], [-0.907, 1.628, 14.286], [-8.278, 14.39, 14.295], [-4.697, 8.009, 14.32], [-8.284, 11.354, 14.309], [-4.701, 4.87, 14.339], [-0.894, 11.243, 14.318], [-10.358, 12.874, 14.503], [-6.747, 6.442, 14.235], [-2.856, 12.873, 14.303], [-2.297, 3.894, 14.384], [-9.667, 16.718, 14.298], [-5.937, 10.358, 14.294], [-9.688, 9.023, 14.348], [-5.932, 15.393, 14.288], [-2.29, 8.981, 14.393], [-11.179, 10.77, 13.307], [-7.435, 4.26, 13.263], [-3.687, 10.74, 13.239], [-3.683, 2.131, 13.238], [-11.181, 14.973, 13.307], [-7.451, 8.624, 13.272], [-9.326, 12.878, 11.866], [-5.538, 6.438, 11.827], [-1.805, 12.875, 11.83], [-2.808, 4.828, 11.851], [-10.213, 17.709, 11.831], [-6.514, 11.305, 11.822], [-10.208, 8.051, 11.84], [-6.514, 14.447, 11.831], [-2.81, 8.049, 11.856], [-0.82, 6.438, 11.89], [-8.198, 6.44, 11.909], [-4.466, 12.874, 11.832], [-1.452, 2.555, 11.868], [-8.913, 15.406, 11.906], [-5.198, 8.996, 11.893], [-8.911, 10.352, 11.903], [-5.192, 3.881, 11.894], [-1.452, 10.323, 11.884], [-3.708, 2.156, 10.587], [-0.001, 8.572, 10.604], [-7.438, 8.589, 10.598], [-0.0, 4.304, 10.604], [-7.437, 4.286, 10.596], [-3.707, 10.718, 10.589], [-1.859, 6.436, 9.332], [-9.29, 6.436, 9.332], [-5.575, 12.872, 9.332], [-0.929, 1.608, 9.332], [-8.36, 14.48, 9.332], [-4.644, 8.044, 9.332], [-8.36, 11.264, 9.332], [-4.644, 4.828, 9.332], [-0.929, 11.264, 9.332], [-10.346, 12.872, 9.332], [-6.63, 6.436, 9.332], [-2.915, 12.872, 9.332], [-2.259, 3.912, 9.332], [-9.69, 16.784, 9.332], [-5.974, 10.348, 9.332], [-9.69, 8.96, 9.332], [-5.974, 15.396, 9.332], [-2.259, 8.96, 9.332], [-0.0, 4.291, 8.001], [-7.432, 4.291, 8.001], [-3.716, 10.727, 8.001], [-3.715, 2.145, 8.001], [-11.147, 15.017, 8.001], [-7.431, 8.581, 8.001], [-9.306, 12.872, 6.938], [-5.59, 6.436, 6.938], [-1.874, 12.872, 6.938], [-2.779, 4.813, 6.937], [-10.21, 17.685, 6.937], [-6.494, 11.249, 6.937], [-10.21, 8.06, 6.937], [-6.494, 14.496, 6.937], [-2.778, 8.06, 6.937], [-0.793, 6.436, 6.653], [-8.224, 6.436, 6.653], [-4.509, 12.872, 6.653], [-1.461, 2.531, 6.653], [-8.893, 15.404, 6.653], [-5.177, 8.968, 6.653], [-8.893, 10.341, 6.656], [-5.178, 3.904, 6.656], [-1.462, 10.341, 6.656], [-3.717, 2.146, 5.5], [-0.001, 8.582, 5.5], [-7.433, 8.582, 5.5], [-11.147, 10.727, 5.5], [-7.431, 4.291, 5.5], [-3.715, 10.727, 5.5], [-9.284, 23.87, 17.07], [-6.358, 22.278, 16.882], [-3.255, 20.788, 16.868], [-0.649, 19.191, 17.083], [-8.975, 20.775, 16.813], [-5.924, 19.219, 16.818], [-3.295, 17.663, 16.916], [-0.749, 15.958, 16.896], [-9.254, 17.769, 16.831], [-6.665, 16.21, 16.842], [-3.903, 14.626, 16.328], [-0.762, 12.917, 16.678], [-9.492, 27.508, 16.952], [-6.955, 25.734, 16.649], [-3.827, 23.99, 16.322], [-0.903, 22.697, 16.994], [-6.413, 22.599, 19.902], [-3.726, 20.962, 19.818], [-0.903, 19.38, 20.001], [-9.21, 24.207, 19.994], [-6.53, 19.35, 19.77], [-3.73, 17.758, 19.866], [-0.958, 16.126, 19.933], [-9.28, 21.002, 19.833], [-6.387, 16.06, 19.884], [-3.673, 14.488, 19.446], [-0.88, 12.902, 19.646], [-9.24, 17.728, 19.861], [-6.438, 25.748, 19.567], [-3.674, 24.175, 19.455], [-0.941, 22.602, 19.98], [-9.201, 27.409, 19.935], [-7.613, 24.634, 22.634], [-4.826, 23.025, 22.634], [-2.04, 21.416, 22.634], [-10.4, 26.243, 22.634], [-7.613, 21.416, 22.634], [-4.826, 19.807, 22.634], [-2.04, 18.198, 22.634], [-10.4, 23.025, 22.634], [-7.613, 18.198, 22.634], [-4.826, 16.589, 22.634], [-2.04, 14.98, 22.634], [-10.4, 19.807, 22.634], [-7.613, 27.852, 22.634], [-4.826, 26.243, 22.634], [-2.04, 24.634, 22.634], [-10.4, 29.461, 22.634], [-8.452, 22.869, 25.333], [-5.665, 21.26, 25.333], [-2.878, 19.651, 25.333], [-0.091, 18.042, 25.333], [-8.452, 19.651, 25.333], [-5.665, 18.042, 25.333], [-2.878, 16.433, 25.333], [-0.091, 14.824, 25.333], [-8.452, 16.433, 25.333], [-5.665, 14.824, 25.333], [-2.878, 13.215, 25.333], [-0.091, 11.606, 25.333], [-8.452, 26.087, 25.333], [-5.665, 24.478, 25.333], [-2.878, 22.869, 25.333], [-0.091, 21.26, 25.333]]}, "work_of_adhesion_is_capped": "The calculated work to part is larger than the metal's own work of cohesion, so the work of adhesion is the latter. The work to part is the interface's, and a margin of under about 0.1 J/m² doesn't settle which would break first.", "run_times": ["search of a film's placings with PET-MAD (160 atoms): 179 s on 16 vCPUs (AMD EPYC).", "r²SCAN+rVV10 relaxation of a slab (160 atoms): 464 s on 60 vCPUs (AMD EPYC).", "r²SCAN+rVV10 relaxation of a slab, 4 runs (64 to 96 atoms): 65 to 328 s each on 16 vCPUs (AMD EPYC)."]}